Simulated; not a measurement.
{"formula": "LaCo2Al", "space_group": "R-3m", "property": "relaxed structure and formation energy", "method": {"name": "r²SCAN", "program": "dft", "known_error": "On magnetic metals in our tests, it missed measured formation enthalpies by 0.08 eV per atom and volumes by 2% on average. Its competing phases and elements may have used any of our builds. Put on one zero, their energies agreed within 0.13 meV per atom in nine of ten, but about one magnetic run in fifty ended in another state."}, "notes": ["A learned potential took the relaxation's first steps, and DFT finished it. No distortion of lower symmetry was looked for, except any that an order of spins or orbitals brings, so the crystal may be unstable against one.", "The hull is built from a list of measured and predicted phases of these elements, in the same method. Most of those were relaxed by a learned potential and then loosely by DFT, which in a few left the potential's cell as it was.", "In our tests the cohesive energies of 22 transition metals missed by 0.4 eV per atom on average, and a compound carries its elements' errors in proportion.", "The states at the Fermi level are averaged over about 0.1 eV.", "The formation energy is relative to double hcp La, ferromagnetic fcc Co (lower in r²SCAN than its usual form) and fcc Al.", "Our list of phases has no other structure of this formula, so none was compared.", "r²SCAN puts the magnetic metals Cr, Fe and Co too low in energy beside many of their compounds, so one that has been made can seem unstable, most of all where that element is among its competing phases. In our tests, the formation energies of CoSb, Co₂P, Zr₂Co, HfCo₂, FeGe, FeSi and Cr₃Si lay about 0.1 to 0.2 eV per atom above measured ones, but those of Pt's alloys with Cr or Fe (CrPt₃, FePt, FePt₃ and Fe₃Pt) lay about as far below.", "r²SCAN can give a metal moments that are too large, or that the real one lacks, and can choose the wrong order."], "structure": {"cell": {"a": 4.215, "c": 15.496}, "sites": [["La", "3a", 0, 0, 0], ["Co", "6c", 0, 0, 0.1783], ["Al", "3b", 0, 0, 0.5]], "relaxed_in": "r²SCAN", "before_relaxation": {"source": "a calculated one from the Alexandria database", "space_group": "R-3m", "cell": {"a": 4.242, "c": 14.532}, "sites": [["La", "3a", 0, 0, 0], ["Co", "6c", 0, 0, 0.1825], ["Al", "3b", 0, 0, 0.5]]}}, "values": {"formation_energy_eV_per_atom": -0.216, "energy_above_hull_meV_per_atom": 88, "cohesive_energy_eV_per_atom": 4.46, "band_gap_eV": 0.0, "states_at_fermi_level_per_eV_per_atom": 0.65, "unenhanced_sommerfeld_coefficient_mJ_per_K2_per_mol_of_atoms": 1.53, "density_g_per_cm3": 5.93, "volume_Å3_per_atom": 19.87, "magnetic_order": "antiferromagnetic", "kind_of_order_is_decided_in_this_method": true, "net_moment_μB_per_formula_unit": 0.0, "dimensions_of_bonding": 3, "is_polar": false, "nearest_neighbours_Å": {"Co–Al": 2.44, "La–Co": 2.76}, "neighbours": {"La": "8 Co (2 at 2.76 and 6 at 3.42 Å, the nearest two 180° apart) and 6 Al at 3.55 Å", "Co": "3 Al at 2.44 Å, 3 Co at 2.46 Å and 4 La (1 at 2.76 and 3 at 3.42 Å)", "Al": "6 Co at 2.44 Å and 6 La at 3.55 Å [distorted icosahedron]"}, "lowest_mixture_of_other_formulas": [{"formula": "CoAl", "space_group": "Pm-3m", "share_of_atoms": 0.5, "formation_energy_eV_per_atom": -0.537, "structure_is_from": "the Materials Project"}, {"formula": "LaCo", "space_group": "P6_3/mmc", "share_of_atoms": 0.5, "formation_energy_eV_per_atom": -0.07, "structure_is_from": "our own calculations"}], "energy_above_that_mixture_meV_per_atom": 88}, "run_times": {"relaxation_and_ground_state": ["The learned potential PET-OMat, first guess at the structure, which DFT may not use (4 atoms): 8 s on 4 vCPUs (AMD EPYC).", "r²SCAN single point, 7 runs: from 7 s (4 atoms, 675 k-points, light settings) to 21 s (8 atoms, 392 k-points, spin-polarised, light settings) on 4 vCPUs (Intel Xeon), summing to 95 s.", "r²SCAN single point, 6 runs (8 atoms, spin-polarised): from 5 s (350 k-points, light settings) to 32 s (576 k-points) on 16 vCPUs, summing to 1.7 min.", "r²SCAN relaxation, 6 runs (spin-polarised): from 6 s (4 atoms, 675 k-points, 2 steps) to 32 s (4 atoms, 3,125 k-points, 4 steps) on 16 vCPUs, summing to 97 s.", "r²SCAN single point (4 atoms, 675 k-points, spin-polarised, light settings): 3.7 min on 4 vCPUs (Intel Xeon).", "r²SCAN single point with band energies (8 atoms, 1,728 k-points, bands at 180 k-points, spin-polarised): 38 s on 16 vCPUs (Intel Xeon).", "Together these used 85 vCPU-minutes."]}}